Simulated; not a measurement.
{"formula": "BaMnS2", "space_group": "P4/nmm", "property": "magnetic ordering temperature, exchange couplings and magnons", "method": {"name": "r²SCAN linear response, with a classical Monte Carlo", "program": "The DFT code and UppASD 6.0.2", "known_error": "On insulators it came within a fifth of the measured ordering temperature for 10 of 16 in our first test, but within a quarter for only 3 of 11 in a second, where it gave 0.5 to 5 times the measured one."}, "notes": ["These values belong to the calculated collinear order, which may well not be the real one, and another order would have others.", "The spins are turned slightly, with all the electrons free to relax, and the energy is mapped on E = −Σ J e·e over pairs of unit vectors, so a positive J favours parallel spins.", "The response is on a k-mesh of 64 points, with 172 empty bands and a smearing of 0.05 eV.", "The model leaves out anisotropy, which can hold a collinear order against a small gain.", "The Curie–Weiss temperature is much rougher than an ordering temperature, and can have the wrong sign where couplings compete.", "A coupling's neighbours are the number of such pairs that an atom of its first site has, on average.", "With the same couplings, quantum spins S would have mean-field and Curie–Weiss temperatures (S + 1)/S times as large as these classical ones.", "For Cr, Mn, Fe and Ni, r²SCAN's couplings are about 1.1 to 1.7 times too strong (judging by Alaei et al., arXiv:2504.15764). Classical spins order too low, which partly hides that in the temperature.", "The remaining notes are on the crystal's structure and ground state.", "Without a U, the gap in r²SCAN+rVV10 of a compound with moments on an open d shell can be several times too narrow.", "r²SCAN+rVV10 can choose the wrong magnetic order, or give one to a crystal that really has none."], "caution": "Some of these results are doubtful; see the notes after them.", "structure": {"origin_choice": 2, "cell": {"a": 4.663, "c": 9.001}, "sites": [["Ba", "2c", 0.25, 0.25, 0.3037], ["Mn", "2c", 0.25, 0.25, 0.9074], ["S", "2a", 0.75, 0.25, 0], ["S", "2c", 0.25, 0.25, 0.6468]], "relaxed_in": "r²SCAN+rVV10", "starting_structure": "a calculated one from the Alexandria database"}, "values": {"neel_temperature_K": null, "mean_field_temperature_K": null, "curie_weiss_temperature_K": -616, "model_keeps_the_order": false, "magnon_bandwidth_meV": null, "mean_spins_with_what_they_induce_μB": {"Mn": 4.79}, "chief_couplings": [{"pair": "Mn–Mn", "distance_Å": 3.7, "neighbours": 4, "spins": "half opposed", "J_meV": -7.5}, {"pair": "Mn–Mn", "distance_Å": 4.66, "neighbours": 4, "spins": "opposed", "J_meV": -27.9}, {"pair": "Mn–Mn", "distance_Å": 6.59, "neighbours": 4, "spins": "parallel", "J_meV": -2.8}, {"pair": "Mn–Mn", "distance_Å": 7.56, "neighbours": 8, "spins": "half opposed", "J_meV": -0.46}, {"pair": "Mn–Mn", "distance_Å": 8.04, "neighbours": 4, "spins": "half opposed", "J_meV": -0.46}]}, "ground_state": {"method": "r²SCAN+rVV10", "program": "dft", "energy_above_hull_meV_per_atom": 37, "magnetic_order": "antiferromagnetic"}, "notes_on_the_results": {"notes": ["In this calculation it is an insulator.", "All of one atom's couplings add up to: Mn +103 meV. In such a sum each counts as positive where it favours this order. The model fades them out between 7 and 14 Å, and each sum is of the faded ones, though the chief couplings are given whole. Pairs that the crystal's symmetry relates have different couplings in this order, which no Heisenberg model on a rigid lattice would give. The couplings are therefore averaged for all but the magnons, and then add up to: Mn +100 meV. In the model, parallel spins lie 130 meV per spin above this order, with the structure held.", "Cooled in UppASD, the model ends in a spiral or canted state, 0.19 meV per spin below this order. That gain is 0.4% of the cooled state's energy. In that state the Mn–Mn pairs at 3.70 Å that are opposed in this order have a mean cosine of −0.05, and the Mn–Mn pairs at 3.70 Å that are parallel in this order have a mean cosine of +0.05.", "In a classical Monte Carlo (UppASD) the cooled state orders at 178 K, against 389 K in mean field. Since that state isn't the collinear order that was calculated, neither of its temperatures is given as a value. Couplings from small turns may not hold so far from the calculated order, so they suggest only that turning some spins would lower it. In one direction its order has next to no stiffness, since its layers or chains are hardly coupled or since couplings cancel, and a lone layer or chain of such spins never quite orders. So the Monte Carlo's figure is only an estimate: the temperature at which the order spreads across the finite sample that was simulated, or across one of its layers. Whether and where the real crystal orders would depend on its anisotropy and on quantum fluctuations, which are left out.", "The remaining notes are on the crystal's structure and ground state.", "The crystal lies 37 meV per atom above another structure of this formula, one from the Materials Project in space group Pnma."]}, "run_times": {"this_property": ["r²SCAN single point (16 atoms, 36 k-points, spin-polarised, light settings): 11 s on 4 vCPUs (AMD EPYC).", "r²SCAN single point with exchange couplings (16 atoms, 64 k-points, spin-polarised): 3.5 min on 16 vCPUs (AMD EPYC).", "UppASD, classical Heisenberg Monte Carlo temperature scan with the model's ground state and spin waves (4 spins and 276 couplings per cell, supercells of some thousands of spins): 43 s on 16 vCPUs (Intel Xeon).", "Together these used 68 vCPU-minutes."]}}